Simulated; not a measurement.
{"fragment": "Ir(CH2CCH2)(CO)3", "formula": "IrC6H4O3", "face": "Ir(111)", "about": "Part of a network of reactions for the thermal atomic layer deposition of Ir on itself. The slab was cut from the crystal at rev-vdW-DF2's lattice (a = 3.859 Å), and is 11.1 Å thick, with its lowest 67% of atoms held. In rev-vdW-DF2's tests of this slab with Cl, CO and an adatom, a finer k-mesh than the energies' moved an energy of adsorption by up to 0.02 eV (1.0%), a wider cell (where the site was the same) by 0.05 eV (2.3%), and more held layers by 0.06 eV (2.9%), where the percentages are of those energies' mean size.", "method": "Plane-wave PAW DFT. rev-vdW-DF2 made the structures and vibrations, from starts that learned potentials proposed, and r²SCAN+rVV10, optB88-vdW and RPBE are single points on those structures. optB88-vdW is close kin to rev-vdW-DF2, so their agreement shows little, and RPBE has no dispersion, so it binds large fragments too weakly. A star marks what is adsorbed. Each fragment is alone in its cell on a clean face, where a film that grows is crowded and rough. Energies are electronic, with no zero-point energy unless they say so. The slab is Ir150, with its lowest 100 atoms held, in a cell of 1.61 nm² by 30 Å, with a dipole correction. Its k-mesh is 2×2 shifted for structures and 3×3 shifted for energies, which are extrapolated from a Gaussian smearing of 0.2 eV. Each energy had a search for lower electronic states. rev-vdW-DF2's also tested for a magnet, and the other methods have spin only where it found one. Free molecules and solids were relaxed in rev-vdW-DF2 too, in cells and meshes of their own, and each method has one cutoff for them and the slab. Atoms count as bonded within 1.22 times the sum of their covalent radii plus 0.1 Å, and hollows of different stacking aren't told apart. Wavenumbers are with the slab held still, so by the reduced mass the stretch of a bond to one of its atoms is too low, by up to about half where that atom is much the lighter.", "search": "The learned potential PET-MAD relaxed 112 starts, which were made by docking it at random sites. It then tried 96 changes to the lowest. Another learned potential relaxed 144 more starts. DFT relaxed 4 of the proposed structures.", "known_errors": ["Against 9 binding energies of H, O and small molecules on Ru, Rh and Ir, derived from measurements, the mean absolute error was 0.33 eV (29% of the mean size) in rev-vdW-DF2, 0.49 (43%) in r²SCAN+rVV10, 0.33 (29%) in optB88-vdW and 0.29 (25%) in RPBE. In rev-vdW-DF2, all of them were too strong. RPBE's error is mostly that of NH₃ and two alkanes, which it binds too weakly or not at all. In rev-vdW-DF2, 7 differences between them of over 0.2 eV (0.61 on average) were 25% off, and 100% had the right sign. So rev-vdW-DF2 missed our pass mark (0.2 eV and 25%, with differences under 50% off and 85% right in sign). Trends between faces are barely tested. No measured case had a halogen, a precursor or a large ligand, or was on Mo or a compound.", "In all 26 whole reactions that were checked against tabulated enthalpies (of metal halides, carbonyls and RuO₄), all four methods put the way from the gaseous precursor to the film too far uphill, by a mean 1.6 to 1.9 eV a molecule (47% to 57% of the mean size). Their spread doesn't show this error, and how it's shared among the steps is unknown.", "A random 75 early fragments were searched again, about three times as hard and from another seed. In rev-vdW-DF2 that found a state over 0.1 eV lower (3% of a mean formation energy) in 6 of them, by at most 0.8 eV. The larger ones among them had had about 50 to 65 starts on PET-MAD, where later ones have 112."], "first_starts_that_became_something_else_on_PET-MAD": {"Ir(CH2CCH2)(CO)2* + CO*": 53, "Ir(CO)3* + CH2CCH2*": 2, "Ir(CH2CCH2)(CO)* + 2 CO*": 1, "Ir(CO)2* + CH2CCH2* + CO*": 1}, "formation_energy_eV": {"reaction": "Ir(solid) + 6 CH4(g) + 3 H2O(g) → Ir(CH2CCH2)(CO)3* + 13 H2(g)", "rev-vdW-DF2": 6.02, "r²SCAN+rVV10": 6.63, "optB88-vdW": 5.82, "RPBE": 8.32, "range": "2.50 eV, 37% of their mean size (0.81 eV without RPBE)", "signs": "agree"}, "in_rev-vdW-DF2": {"bonded": "Ir to 3 Ir; C to 1 Ir (×5)", "bonds_to_the_slab_Å": {"Ir1–Ir(s)": [2.64, 2.82, 2.83], "C2–Ir(s)": [2.16], "C5–Ir(s)": [2.14], "C6–Ir(s)": [2.16], "C9–Ir(s)": [2.01], "C11–Ir(s)": [2.01]}, "own_bonds_Å": {"Ir1–C5": 2.2, "C2–C5": 1.47, "C5–C6": 1.47, "Ir1–C9": 2.07, "C9–O10": 1.18, "Ir1–C11": 2.07, "C11–O12": 1.18, "Ir1–C13": 1.87, "C13–O14": 1.16}, "bader_charge_e": -0.41, "bader_charges_e": {"Ir1": 0.45, "C2": -0.11, "C5": -0.2, "C6": -0.11, "C9": 0.83, "O10": -1.07, "C11": 0.83, "O12": -1.07, "C13": 0.96, "O14": -1.09}, "work_function_eV": {"clean": 5.75, "with_it": 5.75}, "d_band_centre_of_the_bonded_atoms_when_clean_eV": -2.13, "largest_move_of_a_slab_atom_Å": 0.21, "wavenumbers_cm-1": "39 50 53 60 66 85 114 119 224 226 232 258 354 364 392 398 404 418 433 451 468 498 509 517 544 699 733 907 950 980 1002 1115 1179 1394 1416 1795 1802 2012 2947 2951 3014 3018", "poses_and_their_eV_above_it_on_the_structures_mesh": [["Ir to 3 Ir; C to 1 Ir (×5)", 0.0], ["Ir to 3 Ir; C to 1 Ir (×3); C to 2 Ir", 0.13]], "structure_Å": "Ir1 0.00 0.00 2.33; C2 1.91 2.54 2.15; H3 2.72 2.90 2.81; H4 0.95 3.01 2.40; C5 1.87 1.09 1.93; C6 3.16 0.39 2.15; H7 3.09 -0.67 2.41; H8 3.87 0.92 2.80; C9 -0.26 -2.05 2.20; O10 -0.30 -2.89 3.02; C11 -1.93 0.74 2.19; O12 -2.70 1.08 3.02; C13 0.11 0.06 4.20; O14 0.19 0.11 5.35; Ir(s) -0.31 -1.83 0.20; Ir(s) -1.74 0.65 0.20; Ir(s) 1.08 0.63 0.00; Ir(s) 2.39 3.01 0.10; Ir(s) 3.80 0.57 0.10"}, "doubts": ["Some of these results are doubtful; see the notes after them."], "notes_on_the_results": {"doubts": ["In DFT 2 of its 4 starts didn't stay whole, and the lowest of those became Ir(CH2CCH2)(CO)2* + CO*, so this minimum may be a high and short-lived one, whose energy is no guide to how strongly the face binds it."]}, "run_times": ["a search for a fragment's poses with the learned potential PET-MAD (164 atoms): 2,476 s on 16 vCPUs (AMD EPYC).", "relaxations with a learned potential, and not DFT (164 atoms): 62 s on one shared H100.", "rev-vdW-DF2 relaxation of a slab, 5 runs (150 to 164 atoms): 177 to 1,063 s each on 16 vCPUs (AMD EPYC, Intel Xeon).", "a run of the DFT code that needed more memory, 2 runs (150 to 164 atoms): 260 to 448 s each on 16 vCPUs (AMD EPYC).", "rev-vdW-DF2 single point on a slab, with a search for lower electronic states, 2 runs (150 to 164 atoms): 786 to 962 s each on 32 vCPUs (AMD EPYC).", "r²SCAN+rVV10 single point on a slab, with a search for lower electronic states, 2 runs (150 to 164 atoms): 475 to 950 s each on 16 vCPUs (AMD EPYC).", "optB88-vdW single point on a slab, with a search for lower electronic states, 2 runs (150 to 164 atoms): 189 to 293 s each on 16 vCPUs (AMD EPYC).", "RPBE single point on a slab, with a search for lower electronic states, 2 runs (150 to 164 atoms): 123 to 205 s each on 16 vCPUs (AMD EPYC).", "rev-vdW-DF2 single point on a slab, with a search for lower electronic states (150 atoms): 111 s on 16 vCPUs (AMD EPYC).", "rev-vdW-DF2 force constants of an adsorbate by finite differences in the DFT code, 3 runs (164 atoms): 1,904 to 3,422 s each on 16 vCPUs (AMD EPYC, Intel Xeon)."]}